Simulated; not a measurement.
{"formula": "CuSc6Se3S2", "space_group": "C2/m", "property": "relaxed structure and formation energy", "method": {"name": "r²SCAN", "program": "dft", "known_error": "On compounds other than oxides and halides in our tests, it missed measured formation enthalpies by 0.06 eV per atom and volumes by 1.6% on average. Its competing phases and elements may have used any of our builds. Put on one zero, their energies agreed within 0.13 meV per atom in nine of ten, but about one magnetic run in fifty ended in another state."}, "notes": ["A learned potential took the relaxation's first steps, and DFT finished it. No distortion of lower symmetry was looked for, except any that an order of spins or orbitals brings, so the crystal may be unstable against one.", "The hull is built from a list of measured and predicted phases of these elements, in the same method. Most of those were relaxed by a learned potential and then loosely by DFT, which in a few left the potential's cell as it was.", "In our tests the cohesive energies of 22 transition metals missed by 0.4 eV per atom on average, and a compound carries its elements' errors in proportion.", "The states at the Fermi level are averaged over about 0.1 eV.", "A label such as Sc1 counts that element's sites, in the structure's order.", "The formation energy is relative to fcc Cu, hcp Sc (ferromagnetic in r²SCAN, unlike the real metal; the moments lower that metal by about 40 meV per Sc atom), trigonal Se and orthorhombic S₈.", "Our list of phases has no other structure of this formula, so none was compared."], "values": {"formation_energy_eV_per_atom": -1.663, "energy_above_hull_meV_per_atom": 33, "cohesive_energy_eV_per_atom": 5.13, "band_gap_eV": 0.0, "states_at_fermi_level_per_eV_per_atom": 0.33, "unenhanced_sommerfeld_coefficient_mJ_per_K2_per_mol_of_atoms": 0.77, "density_g_per_cm3": 4.55, "volume_Å3_per_atom": 19.3, "magnetic_order": "none", "dimensions_of_bonding": 3, "is_polar": false, "nearest_neighbours_Å": {"Cu–Sc": 2.56, "Sc–S": 2.63, "Sc–Se": 2.73}, "neighbours": {"Cu": "6 Sc (4 at 2.56 and 2 at 2.57 Å) [octahedron]", "Sc1": "1 Cu at 2.57 Å, 2 S at 2.63 Å, 3 Se (2 at 2.76 and 1 at 2.80 Å) and 5 Sc (2 at 3.57 and 3 at 3.68 Å)", "Sc2": "1 Cu at 2.56 Å, 2 S at 2.64 Å, 3 Se (2 at 2.73 and 1 at 2.77 Å) and 5 Sc (2 at 3.57 and 3 at 3.68 Å)", "Se1": "6 Sc (4 at 2.73 and 2 at 2.80 Å)", "Se2": "6 Sc (2 at 2.73, 2 at 2.76 and 2 at 2.77 Å)", "S": "6 Sc (2 at 2.63 and 4 at 2.64 Å)"}, "lowest_mixture_of_other_formulas": [{"formula": "Sc2SeS", "space_group": "P6_3/mmc", "share_of_atoms": 0.667, "formation_energy_eV_per_atom": -2.017, "structure_is_by_analogy": true}, {"formula": "ScCu", "space_group": "Pm-3m", "share_of_atoms": 0.167, "formation_energy_eV_per_atom": -0.27, "structure_is_from": "the Materials Project"}, {"formula": "ScSe", "space_group": "P6_3/mmc", "share_of_atoms": 0.167, "formation_energy_eV_per_atom": -1.836, "structure_is_by_analogy": true}], "energy_above_that_mixture_meV_per_atom": 33}, "structure": {"cell": {"a": 6.555, "b": 11.335, "c": 6.605, "beta": 109.3}, "sites": [["Cu", "2a", 0, 0, 0], ["Sc", "4i", 0.2477, 0, 0.7693], ["Sc", "8j", 0.2388, 0.1623, 0.2301], ["Se", "2d", 0, 0.5, 0.5], ["Se", "4h", 0, 0.1703, 0.5], ["S", "4g", 0, 0.3341, 0]], "relaxed_in": "r²SCAN", "before_relaxation": {"source": "a calculated one from the Alexandria database", "space_group": "C2/m", "cell": {"a": 6.565, "b": 11.375, "c": 6.607, "beta": 109.4}, "sites": [["Cu", "2a", 0, 0, 0], ["Sc", "4i", 0.2547, 0, 0.7681], ["Sc", "8j", 0.2428, 0.1664, 0.2322], ["Se", "2d", 0, 0.5, 0.5], ["Se", "4h", 0, 0.1681, 0.5], ["S", "4g", 0, 0.3342, 0]]}}, "notes_on_the_results": {"notes": ["Through its 3 Se and 2 S, each Sc shares edges with 8 Sc, and corners with 9 Sc (Sc–S/Se–Sc 84 to 180°). That count leaves out Cu.", "The ScSe in the mixture lies 33 meV per atom below a measured form, which is in space group Fm-3m (COD 1537916).", "No lower state came from starting with parallel spins."]}, "run_times": {"relaxation_and_ground_state": ["The learned potential PET-MAD, first guess at the structure, which DFT may not use (12 atoms): 9 s on 4 vCPUs (AMD EPYC).", "r²SCAN single point, 2 runs (12 atoms): 10 s (135 k-points, light settings) and 11 s (36 k-points, spin-polarised) on 4 vCPUs (AMD EPYC).", "r²SCAN single point, 3 runs (12 atoms): from 8 s (448 k-points) to 11 s (135 k-points, spin-polarised, light settings) on 16 vCPUs (AMD EPYC), summing to 27 s.", "r²SCAN relaxation (12 atoms, 192 k-points, 5 steps): 19 s on 16 vCPUs (AMD EPYC).", "r²SCAN single point with band energies (12 atoms, 6×6×6 k-mesh, bands at 276 k-points): 20 s on 16 vCPUs (AMD EPYC).", "Together these used 20 vCPU-minutes."]}}